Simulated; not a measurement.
{"formula": "NaBH4", "space_group": "P4_2/nmc", "property": "point defect", "of": {"defect": "Mg on Na's site"}, "method": {"name": "r²SCAN supercell at one k-point, searched from several starting structures in PBEsol, corrected for its size, and set against HSE06's band edges", "program": "VASP 6.6.1, with our DFT code for the band edges and the permittivity, and pydefect 0.10.1 for the correction"}, "notes": ["Charges from +1 to −1 were calculated, in a supercell of 96 atoms whose images lie 10.4 Å apart. There, at one mean-value k-point, away from Γ, VASP relaxed twelve defect structures with PBEsol, and then, with r²SCAN, the best at each charge that the defect held. A relaxation stops, often at its first step in the second functional, once it is predicted to gain under 4 meV more in the first or 8 meV in the second, and that gain is counted. One that runs out of steps may have up to 50 meV left. The size correction (after Kumagai and Oba) uses a static permittivity of 4.9 to 7.6 by axis.", "This Mg has its usual valence at a charge of +1, so at −1 the last electrons may be trapped on the host's atoms beside it, or lie in its own 3s shell. Only the nearest neighbours are listed, so longer bonds may be left out. HSE06 often makes so wide a gap too narrow, by a few tenths of an eV or, in the widest, by over 2 eV, so levels may lie further from one edge or both than is given, and one just inside the true gap may be missed. The edges' error also passes into the formation energies of charged states, and of those with a shallow or localised carrier.", "The remaining notes are on the crystal's structure and ground state.", "The gap in r²SCAN is typically 20 to 30% too narrow, by our tests."], "caution": "Some of these results are doubtful; see the notes after them.", "structure": {"origin_choice": 2, "cell": {"a": 4.294, "c": 5.802}, "sites": [["Na", "2a", 0.75, 0.25, 0.75], ["B", "2b", 0.75, 0.25, 0.25], ["H", "8g", 0.25, 0.5175, 0.6295]], "relaxed_in": "r²SCAN", "starting_structure": "a calculated one from the Materials Project"}, "values": {"host_band_gap_eV": 7.62, "stable_charges": [1, -1], "further_charges_may_be_stable": true, "transition_levels": [{"charges": "+1/-1", "above_valence_band_eV": 6.14, "below_conduction_band_eV": 1.48}], "formation_energy_with_fermi_level_at_valence_band_top_eV": {"+1": -3.09, "0": 3.08, "-1": 9.19}, "formation_energy_with_fermi_level_in_mid_gap_eV": 0.72, "growth_for_these_energies": {"chemical_potentials_from_elements_at_0_K_eV": {"Mg": 0.0, "Na": -0.1}, "in_equilibrium_with": ["elemental Mg", "solid NaH from the Materials Project", "solid Na₂B₁₂H₁₂ from the Materials Project"]}, "capture_of_a_carrier": {"charge_before": -1, "captures": "hole", "zero_phonon_line_eV": 6.11, "relaxation_energy_eV": 1.52, "mean_phonon_energy_meV": 49, "huang_rhys_factor": 30.7, "classical_barrier_to_nonradiative_capture_eV": 3.47, "emission_peak_if_radiative_eV": 4.59, "emission_width_at_300_K_eV": 0.75}}, "ground_state": {"method": "r²SCAN", "program": "our DFT code", "energy_above_hull_meV_per_atom": 0, "magnetic_order": "none"}, "notes_on_the_results": {"notes": ["Aligned by the mean electrostatic potential, HSE06's valence-band top lies 0.55 eV below r²SCAN's, and its conduction-band bottom 0.25 eV above r²SCAN's, whose gap is 6.82 eV with the supercell's settings. Unless it is said below, a deep level stays put while those edges move, so its depth changes by that edge's shift.", "The level (+1/−1) takes more than one electron at once, but there the charge 0 lies 0.03 eV higher, so near that a negative U isn't shown.", "At a charge of +1, it has 8 H at 2.01 to 2.15 Å and 2 B at 2.48 Å, where Na had 12 H at 2.42 to 2.53 Å and 2 B at 2.90 Å (of which 4 H are now 3.00 to 3.04 Å away), and lies 0.6 Å off the site, and one H atom has moved 0.8 Å towards the defect's site. At a charge of −1, it has 12 H at 2.62 to 3.05 Å and 1 B at 3.06 Å, where Na had 12 H at 2.42 to 2.53 Å and 2 B at 2.90 Å (of which 1 B is now 3.40 Å away), and lies 0.7 Å off the site, and 6 H atoms have moved 0.7 to 0.9 Å away from the defect's site.", "By these energies the crystal can't form from H₂ at 1000 K and 1 bar (−0.71 eV for H), so the growth that needs the least of that gas is taken, whether or not it is the best.", "At a charge of −1 the defect can capture a hole from the valence-band top, which frees 6.11 eV. The atoms then move, by 6.1 amu^½ Å in mass-weighted distance, and give 1.52 eV to phonons, so the emission peaks at 4.59 eV. Of that relaxation, 0.52 eV is the correction for the cell's size, mostly for the ions' polarisation beyond it. The motion and its forces are only those within the cell. By the forces that set off that motion, the phonons' mean energy is 49 meV, and so the Huang–Rhys factor is 31. That makes the band 0.65 eV wide at half its height in the cold, and 0.75 eV at 300 K. The two states' parabolas cross 3.5 eV up, which is the classical barrier to capture without light. Any error in HSE06's gap passes into these energies. This capture is at the level (0/−1), 6.11 eV above the valence-band top and 1.51 eV below the conduction-band bottom. That isn't among the levels above, since the state at a charge of 0 misses being stable by 0.03 eV where it comes nearest. In that state, with one unpaired electron and 60% of the atoms' spin on one Mg, it has 12 H at 2.46 to 2.65 Å and 2 B at 2.97 Å, where Na had 12 H at 2.42 to 2.53 Å and 2 B at 2.90 Å. Stiff modes rule the phonons' mean energy, so the Huang–Rhys factor is a lower bound. The hole is taken from its band's edge, though by this method it first traps itself in this crystal, by 1.46 eV, which would lower the zero-phonon line by as much. In our tests in GaN, this method's emission peaks were 0.15 to 0.9 eV too low.", "With the Fermi level less than 3.09 eV above the valence-band top its energy is below zero, so it would form until it had pushed the Fermi level back."], "on_the_method": {"known_error": "Twenty donors' levels were 0.15 eV from measured ones on average, but the seven deeper than 0.1 eV were 0.4 off and the worst 1.4; formation energies were 0.5 eV off for Schottky and Frenkel pairs, nearly all in halides, and a like calculation of neutral oxygen vacancies was 0.8 eV off."}}, "run_times": {"this_property": ["Our DFT code, r²SCAN single point, 2 runs (12 atoms): 5 s (96 k-points) and 5 s (360 k-points) on 4 vCPUs (Intel Xeon).", "Our DFT code, HSE06 single point with band energies (12 atoms, 54 k-points, bands at 4 k-points): 10 s on 16 vCPUs (AMD EPYC).", "Our DFT code, r²SCAN single point with band energies (12 atoms, 245 k-points, bands at 4 k-points): 4 s on 4 vCPUs (AMD EPYC).", "Our DFT code, r²SCAN DFPT Γ-point phonons, permittivity and Born charges with their ground state (12 atoms, 96 k-points, further k-points of its own for the field's response): 17 s on 4 vCPUs (Intel Xeon Platinum 8488C).", "pydefect, finite-size charge corrections, 11 runs: 2 to 4 s each on 4 vCPUs, summing to 28 s.", "Its runs, timed or not, include those on the perfect crystal, and any on an element, but not those behind its hull of competing phases."]}}